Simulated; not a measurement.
{"formula": "C4H8N10O4", "space_group": "P2_1/c", "property": "electric field gradients and quadrupole couplings", "method": {"name": "r²SCAN+rVV10", "program": "dft", "known_error": "In our tests on 74 crystals, 83 quadrupole couplings of various elements lay typically 10% from the measured ones, and within 25% four times in five, though small ones can be far off."}, "notes": ["The gradients are for atoms at rest. Vzz is the tensor's principal value of largest size. A coupling is the size of eQVzz/h, for the isotope's tabulated quadrupole moment Q (Stone, IAEA, INDC(NDS)-0833, 2021). A site's number counts its element's sites in the structure's order.", "Our tests had no ²H, and no ¹⁴N in a molecule. Where water or a CH₃, NH₃ or NH₄ group turns, a measured coupling is an average, and can be far smaller.", "The remaining notes are on the crystal's structure and ground state.", "In a crystal of molecules, the gap in r²SCAN+rVV10 was typically 35 to 45% narrower than by G₀W₀ in our tests."], "caution": "Some of these results are doubtful; see the notes after them.", "values": {"sites": {"C1": {"Vzz_1e21_V_per_m2": 3.75, "asymmetry": 0.39}, "C2": {"Vzz_1e21_V_per_m2": 1.42, "asymmetry": 0.69}, "H1": {"Vzz_1e21_V_per_m2": 3.39, "asymmetry": 0.17, "isotope": "2H", "quadrupole_coupling_size_MHz": 0.234, "highest_NQR_line_MHz": 0.186}, "H2": {"Vzz_1e21_V_per_m2": 1.94, "asymmetry": 0.17, "isotope": "2H", "quadrupole_coupling_size_MHz": 0.134, "highest_NQR_line_MHz": 0.107}, "H3": {"Vzz_1e21_V_per_m2": 1.49, "asymmetry": 0.31, "isotope": "2H", "quadrupole_coupling_size_MHz": 0.103, "highest_NQR_line_MHz": 0.085}, "H4": {"Vzz_1e21_V_per_m2": 3.27, "asymmetry": 0.19, "isotope": "2H", "quadrupole_coupling_size_MHz": 0.226, "highest_NQR_line_MHz": 0.18}, "O1": {"Vzz_1e21_V_per_m2": -14.4, "asymmetry": 0.19, "isotope": "17O", "quadrupole_coupling_size_MHz": 8.91, "highest_NQR_line_MHz": 2.66}, "O2": {"Vzz_1e21_V_per_m2": -9.92, "asymmetry": 0.98, "isotope": "17O", "quadrupole_coupling_size_MHz": 6.14, "highest_NQR_line_MHz": 1.63}, "N1": {"Vzz_1e21_V_per_m2": 6.69, "asymmetry": 0.77, "Vzz_axis": "at 84° to the line to its nearest atom, an H", "isotope": "14N", "quadrupole_coupling_size_MHz": 3.31, "highest_NQR_line_MHz": 3.11}, "N2": {"Vzz_1e21_V_per_m2": -8.29, "asymmetry": 0.49, "Vzz_axis": "at 82° to the line to its nearest atom, an H", "isotope": "14N", "quadrupole_coupling_size_MHz": 4.1, "highest_NQR_line_MHz": 3.57}, "N3": {"Vzz_1e21_V_per_m2": -8.75, "asymmetry": 0.68, "Vzz_axis": "at 47° to its shortest bond (to N)", "isotope": "14N", "quadrupole_coupling_size_MHz": 4.33, "highest_NQR_line_MHz": 3.98}, "N4": {"Vzz_1e21_V_per_m2": 6.68, "asymmetry": 0.68, "Vzz_axis": "at 82° to the line to its nearest atom, an H", "isotope": "14N", "quadrupole_coupling_size_MHz": 3.3, "highest_NQR_line_MHz": 3.04}, "N5": {"Vzz_1e21_V_per_m2": -9.34, "asymmetry": 0.58, "Vzz_axis": "at 47° to its shortest bond (to N)", "isotope": "14N", "quadrupole_coupling_size_MHz": 4.62, "highest_NQR_line_MHz": 4.13}}}, "structure": {"cell": {"a": 3.453, "b": 11.501, "c": 12.351, "beta": 99.81}, "sites": [["C", "4e", 0.0523, 0.0608, 0.4795], ["C", "4e", 0.4046, 0.7282, 0.7653], ["H", "4e", 0.2965, 0.7228, 0.4125], ["H", "4e", 0.2523, 0.5591, 0.8289], ["H", "4e", 0.3659, 0.1756, 0.3623], ["H", "4e", 0.4629, 0.6115, 0.3354], ["O", "4e", 0.0021, 0.1476, 0.5341], ["O", "4e", 0.1876, 0.0604, 0.3895], ["N", "4e", 0.3329, 0.6136, 0.7673], ["N", "4e", 0.3545, 0.6932, 0.3396], ["N", "4e", 0.4083, 0.5647, 0.6736], ["N", "4e", 0.4793, 0.2542, 0.3318], ["N", "4e", 0.4801, 0.1438, 0.8861]], "relaxed_in": "r²SCAN+rVV10", "starting_structure": "a measured one from the Crystallography Open Database"}, "ground_state": {"method": "r²SCAN+rVV10", "program": "dft", "energy_above_hull_meV_per_atom": 210, "magnetic_order": "none"}, "notes_on_the_results": {"notes": ["By Löwdin's projections, N2's p orbital along the axis of Vzz holds 1.66 electrons, and the two across it 1.28 each on average; N3's p orbital along the axis of Vzz holds 1.47 electrons, and the two across it 1.06 each on average; N5's p orbital along the axis of Vzz holds 1.47 electrons, and the two across it 1.04 each on average. These counts move charge from anions to cations, so they compare only between sites with like neighbours, and to about 0.03 electron. In our tests such counts followed large changes of a gradient, but not always those of about 10%.", "Where the asymmetry is near 1, Vzz's sign and axis say little.", "The remaining notes are on the crystal's structure and ground state.", "Its volume ends 8% smaller than in the measured structure from which it began. The calculation leaves out thermal and zero-point expansion."]}, "run_times": {"this_property": ["r²SCAN+rVV10 single point with electric field gradients (52 atoms, 90 k-points): 11 s on 16 vCPUs (AMD EPYC).", "r²SCAN+rVV10 single point (52 atoms, 90 k-points): 22 s on 16 vCPUs (AMD EPYC).", "Together these used 8.8 vCPU-minutes."]}}